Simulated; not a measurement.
{"formula": "Li2SrTa2O7", "space_group": "Cmcm", "property": "effective masses", "method": {"name": "r²SCAN without spin–orbit coupling or phonons, as the bare bands' conductivity masses, averaged over each edge's carriers at 300 K", "program": "The DFT code and BoltzTraP2 26.3.1", "known_error": "We have no test on bands as narrow as its holes', whose masses depend strongly on the functional, and whose real carriers often hop as small polarons, while in our tests the electrons' masses of 12 semiconductors were 8% off HSE06's."}, "notes": ["A carrier's mass is the harmonic mean over directions.", "The distance to the next band is the least at one k-point, among the states within 0.1 eV of the edge.", "Values are capped at 50 mₑ. A heavier mass is only rough, and the interpolation's noise can make it far too light.", "Coordinates of k are in the reciprocal axes of the conventional cell.", "The remaining notes are on the crystal's structure and ground state.", "The gap in r²SCAN is typically 20 to 30% too narrow, by our tests."], "structure": {"cell": {"a": 18.1, "b": 5.586, "c": 5.576}, "sites": [["Li", "8e", 0.24, 0, 0], ["Sr", "4c", 0, 0.2449, 0.25], ["Ta", "8g", 0.1155, 0.7463, 0.25], ["O", "4c", 0, 0.7911, 0.25], ["O", "8e", 0.115, 0, 0], ["O", "8e", 0.4044, 0, 0], ["O", "8g", 0.2182, 0.7202, 0.25]], "relaxed_in": "r²SCAN", "starting_structure": "a calculated one from the Materials Project"}, "values": {"electron_mass_mₑ": 0.5, "electron_masses_by_direction_mₑ": {"along c": 0.32, "along b": 0.34, "along a": "over 50"}, "electron_density_of_states_mass_mₑ": 1.3, "effective_density_of_conduction_states_at_300_K_per_cm3": 3.8e+19, "conduction_bottom_at": "Γ", "distance_to_the_next_conduction_band_eV": 0.08, "hole_mass_mₑ": 3.5, "hole_masses_by_direction_mₑ": {"along c": 2.6, "along a": 3.9, "along b": 4.6}, "hole_density_of_states_mass_mₑ": 4.0, "effective_density_of_valence_states_at_300_K_per_cm3": 2e+20, "valence_top_at": "zone-boundary point k = (1, 0, 0)", "distance_to_the_next_valence_band_eV": 0.0}, "ground_state": {"method": "r²SCAN", "program": "dft", "energy_above_hull_meV_per_atom": 0, "magnetic_order": "none"}, "notes_on_the_results": {"notes": ["The conduction band comes within 0.02 eV of its bottom at the zone-boundary point k = (1, 0, 0) too.", "Electrons, whose edge lies at Γ: 0.32 mₑ along c, 0.34 along b and 1900 along a, with a harmonic mean of 0.50. Their band comes within 0.02 eV of that edge at the zone-boundary point k = (1, 0, 0), where the gap counts as direct. Their density-of-states mass, with all bands and valleys, is 1.32 mₑ. At the edge's own wavevector, the next band lies 0.09 eV higher. Among the states within 0.1 eV of the edge, that vertical distance falls to about 0.08 eV."]}, "run_times": {"this_property": ["r²SCAN single point with band energies, 6 runs (24 atoms, 36 k-points): from 10 s (bands at 44 k-points) to 26 s (bands at 320 k-points) on 16 vCPUs (AMD EPYC), summing to 1.9 min.", "BoltzTraP2, band interpolation and Boltzmann transport (24 atoms, 10 bands, 727 irreducible k-points): 27 s on 4 vCPUs (AMD EPYC).", "Together these used 32 vCPU-minutes."]}}